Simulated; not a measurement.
{"formula": "GeSi7O16", "space_group": "P3_121", "property": "electric field gradients and quadrupole couplings", "method": {"name": "r²SCAN", "program": "dft", "known_error": "In our tests on 74 crystals, 83 quadrupole couplings of various elements lay typically 10% from the measured ones, and within 25% four times in five, though small ones can be far off."}, "notes": ["The gradients are for atoms at rest. Vzz is the tensor's principal value of largest size. A coupling is the size of eQVzz/h, for the isotope's tabulated quadrupole moment Q (Stone, IAEA, INDC(NDS)-0833, 2021). A site's number counts its element's sites in the structure's order.", "The remaining notes are on the crystal's structure and ground state.", "The gap in r²SCAN is typically 20 to 30% too narrow, by our tests."], "caution": "Some of these results are doubtful; see the notes after them.", "structure": {"cell": {"a": 9.863, "c": 10.869}, "sites": [["Ge", "3a", 0.2342, 0, "1/3"], ["Si", "3a", 0.7353, 0, "1/3"], ["Si", "3b", 0.236, 0, "5/6"], ["Si", "3b", 0.7286, 0, "5/6"], ["Si", "6c", 0.2319, 0.5015, 0.3364], ["Si", "6c", 0.2345, 0.501, 0.8372], ["O", "6c", 0.0569, 0.8515, 0.28], ["O", "6c", 0.0657, 0.3689, 0.7857], ["O", "6c", 0.0721, 0.3667, 0.2747], ["O", "6c", 0.0735, 0.8663, 0.7739], ["O", "6c", 0.1336, 0.7057, 0.6092], ["O", "6c", 0.1417, 0.7081, 0.1136], ["O", "6c", 0.2057, 0.6379, 0.3937], ["O", "6c", 0.2106, 0.6373, 0.8961]], "relaxed_in": "r²SCAN", "starting_structure": "an ordered model of a disordered alloy, made by putting other elements into a structure from the Materials Project or the Crystallography Open Database and relaxing it with the learned potential PET-OMat"}, "values": {"sites": {"Ge": {"Vzz_1e21_V_per_m2": 1.43, "asymmetry": 0.66, "isotope": "73Ge", "quadrupole_coupling_size_MHz": 6.76, "highest_NQR_line_MHz": 1.09}, "Si1": {"Vzz_1e21_V_per_m2": 0.66, "asymmetry": 0.98}, "Si2": {"Vzz_1e21_V_per_m2": 0.76, "asymmetry": 0.57}, "Si3": {"Vzz_1e21_V_per_m2": 1.05, "asymmetry": 0.73}, "Si4": {"Vzz_1e21_V_per_m2": 0.94, "asymmetry": 0.61}, "Si5": {"Vzz_1e21_V_per_m2": -0.45, "asymmetry": 0.91}, "O1": {"Vzz_1e21_V_per_m2": 10.9, "asymmetry": 0.35, "Vzz_axis": "at 30° to its shortest bond (to Si)", "isotope": "17O", "quadrupole_coupling_size_MHz": 6.75, "highest_NQR_line_MHz": 1.98}, "O2": {"Vzz_1e21_V_per_m2": 10.8, "asymmetry": 0.36, "Vzz_axis": "at 29° to its shortest bond (to Si)", "isotope": "17O", "quadrupole_coupling_size_MHz": 6.71, "highest_NQR_line_MHz": 1.96}, "O3": {"Vzz_1e21_V_per_m2": 9.5, "asymmetry": 0.18, "Vzz_axis": "at 18° to its shortest bond (to Si)", "isotope": "17O", "quadrupole_coupling_size_MHz": 5.88, "highest_NQR_line_MHz": 1.75}, "O4": {"Vzz_1e21_V_per_m2": 9.26, "asymmetry": 0.2, "Vzz_axis": "at 18° to its shortest bond (to Si)", "isotope": "17O", "quadrupole_coupling_size_MHz": 5.73, "highest_NQR_line_MHz": 1.71}, "O5": {"Vzz_1e21_V_per_m2": 8.96, "asymmetry": 0.24, "Vzz_axis": "at 18° to its shortest bond (to Si)", "isotope": "17O", "quadrupole_coupling_size_MHz": 5.55, "highest_NQR_line_MHz": 1.65}, "O6": {"Vzz_1e21_V_per_m2": 9.19, "asymmetry": 0.2, "Vzz_axis": "at 21° to its shortest bond (to Si)", "isotope": "17O", "quadrupole_coupling_size_MHz": 5.69, "highest_NQR_line_MHz": 1.69}, "O7": {"Vzz_1e21_V_per_m2": 9.13, "asymmetry": 0.24, "Vzz_axis": "at 19° to its shortest bond (to Si)", "isotope": "17O", "quadrupole_coupling_size_MHz": 5.65, "highest_NQR_line_MHz": 1.68}, "O8": {"Vzz_1e21_V_per_m2": 9.06, "asymmetry": 0.19, "Vzz_axis": "at 18° to its shortest bond (to Si)", "isotope": "17O", "quadrupole_coupling_size_MHz": 5.61, "highest_NQR_line_MHz": 1.67}}}, "ground_state": {"method": "r²SCAN", "program": "dft", "energy_above_hull_meV_per_atom": 13, "magnetic_order": "none"}, "notes_on_the_results": {"notes": ["By Löwdin's projections, O1's p orbital along the axis of Vzz holds 1.54 electrons, and the two across it 1.81 each on average; O2's p orbital along the axis of Vzz holds 1.54 electrons, and the two across it 1.81 each on average; O3's p orbital along the axis of Vzz holds 1.59 electrons, and the two across it 1.82 each on average. These counts move charge from anions to cations, so they compare only between sites with like neighbours, and to about 0.03 electron. In our tests such counts followed large changes of a gradient, but not always those of about 10%.", "Where the asymmetry is near 1, Vzz's sign and axis say little."]}, "run_times": {"this_property": ["r²SCAN single point with electric field gradients (72 atoms, 4×4×4 k-mesh): 34 s on 16 vCPUs (AMD EPYC).", "r²SCAN single point (72 atoms, 4×4×4 k-mesh): 43 s on 16 vCPUs (AMD EPYC).", "Together these used 21 vCPU-minutes."]}}